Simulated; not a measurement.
{"formula": "CdBiSb", "space_group": "C2/m", "property": "orbital make-up of the electronic states", "method": {"name": "r²SCAN+rVV10, with Löwdin's projections of the states", "program": "our DFT code", "known_error": "In our tests on 61 crystals, our DFT code and VASP agreed within 0.05 eV on a centre and 1 point on a share nine times in ten, but another choice of orbitals often changes a share by 10 to 60% of itself, and typically moves a centre by 0.1 eV, or by 0.3 for an early metal's d and 0.7 for a metal's p."}, "notes": ["Our DFT code projects the states on free atoms' orbitals, made orthogonal by Löwdin's method, and our own script averages over energy, so counts and shares are approximate.", "A shell's centre is the mean energy of the middle 80% of its filled states, over all its element's atoms, and its marks are the means around their 10% and 90% points. Its count includes its share of the bonds, so a formally empty shell has one too.", "In our tests against measurement (in arXiv:1505.05245 and arXiv:2007.11150), r²SCAN put the d states of Zn and Cd 1.6 to 3.2 eV too high.", "Energies are from the Fermi level, and states are counted down to −17 eV. A shell may have gaps between its marks, so its centre is a mean and needn't be a level. Weight in a distant band can pull a mark far out, and the centre too.", "Densities of states are of both spins, and are converged to about 5%, except beside narrow peaks and in dips. Those at the Fermi level are averaged over about 0.1 eV, so beside a steep edge they take in its tail.", "The rest of the states lies in shells that aren't named, such as most elements' outer s, or in no orbital, as between the atoms. Most metals' empty p shells aren't projected on, so their neighbours' counts and shares take in part of that weight.", "These states are calculated without spin–orbit coupling, which would split Bi 6p and Sb 5p."], "values": {"filled_shells": {"Cd 4d": {"electrons_per_atom": 10.0, "centre_eV": -9.15, "lower_mark_eV": -9.6, "upper_mark_eV": -8.8}, "Bi 6s": {"electrons_per_atom": 1.9, "centre_eV": -11.08, "lower_mark_eV": -12.5, "upper_mark_eV": -5.7}, "Bi 6p": {"electrons_per_atom": 3.3, "centre_eV": -3.02, "lower_mark_eV": -7.4, "upper_mark_eV": -0.7}, "Sb 5s": {"electrons_per_atom": 1.8, "centre_eV": -9.13, "lower_mark_eV": -11.7, "upper_mark_eV": -4.4}, "Sb 5p": {"electrons_per_atom": 3.6, "centre_eV": -2.79, "lower_mark_eV": -6.9, "upper_mark_eV": -0.7}}, "states_at_the_fermi_level_per_eV_per_atom": 0.39, "mean_states_per_eV_per_atom_in_ranges_from_the_fermi_level": {"−1.5 to 0 eV": 0.46, "−0.3 to 0 eV": 0.4, "0 to 0.3 eV": 0.42, "0 to 1.5 eV": 0.45}, "shares_at_the_fermi_level_percent": {"Bi 6p": 42, "Sb 5p": 33, "Sb 5s": 4, "Bi 6s": 2, "Cd 4d": 1, "the rest": 19}, "states_at_the_fermi_level_per_eV_per_atom_of_its_element": {"Cd 4d": 0.007, "Bi 6s": 0.022, "Bi 6p": 0.5, "Sb 5s": 0.042, "Sb 5p": 0.39}}, "structure": {"cell": {"a": 13.066, "b": 4.247, "c": 6.327, "beta": 101.5}, "sites": [["Cd", "4i", 0.0082, 0, 0.2561], ["Bi", "4i", 0.3386, 0, 0.2971], ["Sb", "4i", 0.3403, 0, 0.7988]], "relaxed_in": "r²SCAN+rVV10", "starting_structure": "a calculated one from the Alexandria database"}, "ground_state": {"method": "r²SCAN+rVV10", "program": "our DFT code", "energy_above_hull_meV_per_atom": 124, "magnetic_order": "none"}, "notes_on_the_results": {"notes": ["Within 1.5 eV of the Fermi level the density of states, per eV and atom and averaged over about 0.1 eV, is highest (0.51) at −0.90 eV. Within 1.5 eV of the Fermi level it is lowest (0.39) at −0.20 eV."]}, "run_times": {"this_property": ["Our DFT code, r²SCAN+rVV10 single point with density of states (6 atoms, 486 k-points, 2,816-point k-mesh for the density of states): 26 s on 16 vCPUs (AMD EPYC)."]}}